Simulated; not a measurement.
{"formula": "Zr2V3Ru", "space_group": "P6_3/mmc", "property": "plasma frequency and Fermi velocity", "method": {"name": "r²SCAN", "program": "The DFT code and BoltzTraP2 26.3.1", "known_error": "In our tests on 28 metals, its plasma frequencies missed the measured ones by 13% in the median and were mostly too high, most of all in the magnets Fe and FeSn, at 1.7 and 2.6 times the measured."}, "notes": ["BoltzTraP2 interpolated the bands from 808 irreducible k-points. The sums over the Fermi surface are at 300 K, without spin–orbit coupling, averaged over magnetic domains. The plasma frequency is Drude's, unscreened. All electrons are taken to have one mean free path λ, which isn't calculated. Correlations that make electrons heavier are left out.", "These are the figures of the magnetic order that is given, and can change much with that order.", "The remaining notes are on the crystal's structure and ground state.", "A real form can lie above another if it is made at high pressure or temperature. DFT can also misrank two forms, as r²SCAN puts rutile above anatase, and hcp Co above bcc."], "caution": "The crystal's structure or ground state is in some doubt; see the notes after the results.", "structure": {"cell": {"a": 5.286, "c": 8.177}, "sites": [["Zr", "4f", "1/3", "2/3", 0.0597], ["V", "6h", 0.8314, 0.6628, 0.25], ["Ru", "2a", 0, 0, 0]], "relaxed_in": "r²SCAN", "starting_structure": "a calculated one from the Materials Project"}, "values": {"plasma_frequency_eV": 2.8, "rms_fermi_velocity_1e5_m_per_s": 2.6, "resistivity_times_mean_free_path_1e-16_ohm_m2": 17.9, "lowest_plasma_frequency_eV": 2.67, "highest_plasma_frequency_eV": 2.86, "resistivity_times_mean_free_path_along_best_axis_1e-16_ohm_m2": 17.0, "resistivity_times_mean_free_path_along_worst_axis_1e-16_ohm_m2": 20.0}, "ground_state": {"method": "r²SCAN", "program": "dft", "energy_above_hull_meV_per_atom": 11, "magnetic_order": "antiferromagnetic", "kind_of_order_is_decided_in_this_method": false}, "notes_on_the_results": {"notes": ["The plasma frequency is 2.86 eV in the ab plane and 2.67 along c, with a root mean square of 2.80.", "The resistivity times λ is 17.0 × 10⁻¹⁶ Ω m² in the ab plane and 20.0 along c, with a harmonic mean of 17.9.", "The remaining notes are on the crystal's structure and ground state.", "The crystal lies 11 meV per atom above another structure of this formula, one built by analogy with a form of Zr₂V₃Fe, in space group R-3m.", "The magnetic order is undecided, since the lowest states are too close to rank with confidence. DFT often gives a metal weak moments that the real one lacks, so this one's may not be real."]}, "run_times": {"this_property": ["r²SCAN single point with band energies, 6 runs (12 atoms, 600 k-points, spin-polarised): from 48 s (bands at 124 k-points) to 68 s (bands at 326 k-points) on 16 vCPUs (AMD EPYC), summing to 6.0 min.", "BoltzTraP2, band interpolation and Boltzmann transport, 3 runs (12 atoms, 20 bands): from 6 s (124 irreducible k-points) to 12 s (808 irreducible k-points) on 4 vCPUs (AMD EPYC), summing to 26 s.", "Together these used 97 vCPU-minutes."]}}